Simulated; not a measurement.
{"title": "Selective deposition: binding and first reactions of aniline on β-Si₃N₄(0001) with 6.0 OH and 6.0 NH per nm²", "notation": "A star marks what is bound to the surface.", "series": [{"series": "Selective deposition: aniline on each surface", "what_changes": "the surface"}, {"series": "Selective deposition: each inhibitor on β-Si₃N₄(0001) with 6.0 OH and 6.0 NH per nm²", "what_changes": "the inhibitor"}], "method": {"slab": "The slab was cut from the bulk crystal, with five atomic planes. Its lowest layers are held at the bulk's places, and their cut bonds are capped with H. Its top was annealed with the learned potential PET-MAD-S 1.6, and r²SCAN+rVV10 then chose among several forms. For this record DFT relaxed all but the 60 held atoms of the slab's 150 (Si₄₅N₆₀H₃₆O₉), in a periodic cell of 13.16 by 13.16 Å at 120° (1.50 nm²) that is 30 Å high.", "dft": "Plane-wave PAW DFT, with a cutoff of 540 eV (around which the plane waves fade out), the Γ point alone, Gaussian smearing of 0.01 eV and a dipole correction. Each gas is one molecule in a box, at the same cutoff. Structures were converged on r²SCAN+rVV10's own forces, to 0.03 eV/Å unless a doubt says otherwise, by our optimiser, in which a learned potential only chooses the next point. Each energy is then a single point with a search for lower electronic states, magnetic ones included. The values in HSE06-D3(BJ), optB88-vdW, rev-vdW-DF2 and ωB97M-V are such single points on r²SCAN+rVV10's structures, and not those methods' own minima or saddles.", "search_for_poses": "Poses of the whole molecule were proposed by the learned potential PET-MAD-S 1.6.0 and another learned potential, from 240 starts and by brief heating. DFT relaxed 6 of the lowest. The bound state is the lowest that stayed whole, of those and of the reactions' own starts, and a lower one may exist.", "search_for_reactions": "The sorts of reaction were chosen by rule, from the molecule's groups and the face's sites. Each was searched with the potential PET-MAD (PET-MAD-S 1.6, learned from r²SCAN without spin), with D3(BJ) added, from many docked starts at a few sites of each kind and from the lowest poses, by climbing from half-made bonds and by driving them. A second search with a learned potential proposed further paths. DFT followed the likeliest paths of the likeliest sorts, going by their tops and by how firmly their products are held. A product is its own path's, and a lower one may lie at another site. A saddle has a negative curvature in DFT, and was followed down on both sides. No barrier was searched for between the gas, the bound state and a path's own start. A lower path, or another reaction altogether, may exist.", "warnings": "The optimiser's points go through the program's interface for dynamics, which can warn of a trajectory's energy whenever the search jumps to an unrelated structure. A real change of electronic state at a given structure shows against its single point, and is then listed as a doubt.", "states": "All of these are r²SCAN+rVV10's, unless a key names another method. An atom's number is its place in the cell, and a bonded neighbour is any atom within about 1.3 times the sum of the covalent radii, which at a saddle can be a mere contact. Energies count from the surface before the step, with any arriving gas far away. An imaginary wavenumber is from DFT's curvature along a direction that the optimiser's model gave, so its size is a lower limit. A slab's gap and edges are those of the whole thin slab at its k-points, surface states and underside included, so they aren't the material's own. Where a molecule has no bound empty level, its LUMO is a state of its box. The dipole is the whole cell's, and is positive where its positive end is on top. Lists of vibrations hold the other atoms still, and so can give a smaller imaginary one. Positions are those of the molecule and the atoms that hold it, with the vacuum along +z."}, "known_errors": ["This method's transition states missed our check against measurements: r²SCAN+rVV10 put 18 of 19, mostly of small molecules on silicon and metals, lower against the gas than experiments do, and was off by 0.38 eV on average (76% of their mean size, or 3.7 decades in a rate at 250 °C), and rev-vdW-DF2 by 0.30 eV (59%). A second check judged r²SCAN+rVV10's mean errors by pass marks that we fixed beforehand. Its measurements are mostly of small molecules, and its desorptions mostly of weakly bound ones, near 200 K. The 55 free-energy barriers to desorption from metals were 22% off, mostly too high, which passes, but is no better than guessing one value for all (rev-vdW-DF2 was 30% off, mostly too low, and misses). Without Au and Ag r²SCAN+rVV10's error is 32%, which would miss. The 31 on bare oxides and graphite were 18% off, which passes (rev-vdW-DF2 was 29% off, and misses). The 20 prefactors of desorption were 1.5 decades off, mostly too high, which only just passes, but is no better than guessing one value for all. The 16 free-energy barriers to a first reaction on metals were 26% off, mostly too low, which misses (rev-vdW-DF2 was 26% off, mostly too low, and misses). The 14 free-energy barriers to a layer's decomposition on metals were 51% off, mostly too high, which misses, and is no better than guessing one value for all (rev-vdW-DF2 was 50% off, and misses). The worst was four times too high, in a perfect layer that left its fragments no free site, and 3 more layers gave no value. The 10 chances that a precursor reacts at a collision were 4.2 decades off, too high in 8, which misses, and is no better than guessing one value for all (rev-vdW-DF2 was 4.0 decades off, too high in 8, and misses). About half of those references are our estimates from the dose that saturates a face, whereas the calculation is for its best site. The 12 chances that H₂ or CH₄ reacts at a collision with a metal were 1.6 decades off, too high in 12, which passes (rev-vdW-DF2 was 1.0 decades off, too high in 10, and passes). The 43 full layers' densities were 27% off, which misses. On metals the outcome was right for 42 of 43 molecules that react on heating, and 18 of 27 that leave whole, which misses. Another 5 of its slowest cases hadn't ended. No rate was checked for a precursor of Mo, Ru or Hf, on a native oxide, or for any precursor on a layer.", "In r²SCAN+rVV10, 39 bound states moved by 0.02 eV on average (1% of the binding), and by 0.2 eV at most. The tops of 34 fastest reactions moved by 0.11 eV (11% of the barrier): four were lower by 0.1 to 0.5 eV, and three were higher, the worst by 0.8 and 1.2 eV. Once a slower reaction's top fell by 0.5 eV, which made it the fastest. Both searches share their potentials and their rules for sites, so they can miss the same path.", "Outside the rates, energies are electronic ones, extrapolated to no smearing, with no zero-point, thermal or entropy terms and no spin–orbit coupling. They hold for this slab and coverage, and the slab's size wasn't varied for this case.", "The face is one ideal slab, without steps, defects or impurities other than any that its description names, and it carries one such molecule in each cell.", "These are calculated steps on ideal slabs, and no forecast of whether or where a film grows, even where the methods agree. A rule that we built on such steps called 22 of 50 published cases of selective deposition rightly (44%), where always saying “no selectivity” gets 25.", "The hydroxylated Si₃N₄ slab isn't in its lowest form. The values here count from the slab as it was prepared, unless they say otherwise."], "binding": {"value": {"quantity": "adsorption energy, which is negative where it binds. With its sign turned it's the barrier to desorption, if none lies in the way of adsorption", "eV": {"r²SCAN+rVV10": -0.78, "HSE06-D3(BJ)": -0.83, "optB88-vdW": -0.86, "rev-vdW-DF2": -0.7, "ωB97M-V": -0.8}, "agreement": "The slab's 5 methods with dispersion agree on the sign, and span 0.16 eV, or 21% of r²SCAN+rVV10's value."}, "relaxed_poses_above_the_lowest_in_r²SCAN+rVV10_eV": "0.00, 0.00, 0.00, 0.05, 0.10, 0.11. These are the relaxations' own energies, before any search for a lower magnetic state.", "held_by": "1 hydrogen bond between its H and the face's O", "shortest_distances_Å": {"its H to the face's O": 2.05}, "states": {"the surface alone": {"bonded_neighbours_Å": {"H142": "O139 0.97", "O147": "H150 0.97, Si93 1.63"}, "bader_charges_e": {"H142": 0.61, "O147": -1.46}, "gap_eV": {"r²SCAN+rVV10": 4.69, "HSE06-D3(BJ)": 5.07}, "band_edges_from_the_vacuum_eV": {"r²SCAN+rVV10": {"highest_filled": -6.61, "lowest_empty": -1.92}, "HSE06-D3(BJ)": {"highest_filled": -7.25, "lowest_empty": -2.17}}, "dipole_e_Å": -1.2}, "the free molecule": {"bonded_neighbours_Å": {"N151": "H158 1.01, H159 1.01, C152 1.39", "C154": "H161 1.08, C153 1.39, C155 1.39", "H158": "N151 1.01"}, "bader_charges_e": {"N151": -1.15, "C154": -0.01, "H158": 0.39}, "homo_lumo_gap_eV": {"r²SCAN+rVV10": 4.29, "HSE06-D3(BJ)": 5.05}}, "the bound molecule": {"bonded_neighbours_Å": {"H142": "O139 0.97", "O147": "H150 0.97, Si93 1.63", "N151": "H159 1.01, H158 1.01, C152 1.37", "C154": "H161 1.08, C153 1.39, C155 1.40", "H158": "N151 1.01"}, "bader_charges_e": {"H142": 0.62, "O147": -1.47, "N151": -1.21, "C154": -0.05, "H158": 0.44, "sum over the atoms from the gas": 0.04}, "gap_eV": {"r²SCAN+rVV10": 3.7, "HSE06-D3(BJ)": 3.89}, "dipole_e_Å": -1.07}}, "vibrations": {"method": "r²SCAN+rVV10, harmonic, with imaginary wavenumbers written as negative", "moving_atoms": "C6H8NO", "zero_point_energy_less_the_reactants_eV": 0.04, "wavenumbers_per_cm": [3631, 3559, 3510, 3190, 3167, 3164, 3152, 3147, 1676, 1637, 1606, 1526, 1497, 1377, 1362, 1331, 1193, 1174, 1145, 1073, 1041, 1013, 1004, 996, 980, 884, 841, 839, 777, 726, 716, 633, 632, 604, 537, 521, 459, 426, 400, 268, 232, 230, 105, 92, 84, 63, 42, 26]}, "positions_Å": "Si93 1.15 20.34 13.02; O139 -2.20 16.35 14.24; H142 -2.54 16.21 15.13; O147 0.19 20.41 14.34; H150 -0.56 21.00 14.20; N151 0.38 18.34 16.52; C152 -0.89 17.86 16.72; C153 -1.11 16.55 17.16; C154 -2.40 16.07 17.34; C155 -3.51 16.89 17.11; C156 -3.30 18.21 16.72; C157 -2.01 18.69 16.52; H158 0.46 19.16 15.94; H159 1.10 17.66 16.35; H160 -0.26 15.90 17.33; H161 -2.55 15.05 17.67; H162 -4.52 16.51 17.26; H163 -4.14 18.87 16.56; H164 -1.86 19.72 16.22"}, "reactions": [{"sort": "condensation of its N–H with the face's O–H group", "equation": "OH* + aniline → NHPh* + H₂O", "reacting_bonds": {"where_the_path's_search_began": "in place of an OH bonded to one Si", "bonds_to_form": ["H158–O147", "Si93–N151"], "bonds_to_break": ["N151–H158", "Si93–O147"]}, "outcome": "One saddle was found on the path. The product has a lower form, which a learned potential found and DFT relaxed, and the way to it wasn't calculated.", "clusters": "A value “on a cluster” is the slab's in ωB97M-V, plus the named method's less ωB97M-V's on C6H14N4OSi, which is cut from each structure around the reacting atoms, with H on its 5 cut bonds. A gas is its own cluster. Those runs are the DFT code's, all-electron and scalar-relativistic, with the functionals in x2c-TZVPPall with added diffuse functions, and with no counterpoise correction. CCSD(T) is on restricted Hartree–Fock orbitals, with a frozen core and frozen natural orbitals, in x2c-TZVPPall, and MP2 adds the step to x2c-QZVPPall with diffuse functions, without extrapolating. Whatever the cluster leaves out, such as most of a molecule's binding by dispersion, stays the hybrid's. As a test of the cut, the change from r²SCAN+rVV10 to ωB97M-V in the barrier differs by 0.01 eV between cluster and slab, or 0% of that value.", "values": [{"quantity": "barrier, from the bound molecule to the highest saddle", "eV": {"r²SCAN+rVV10": 2.6, "HSE06-D3(BJ)": 2.64, "optB88-vdW": 2.51, "rev-vdW-DF2": 2.48, "ωB97M-V": 2.62}, "agreement": "The slab's 5 methods with dispersion span 0.16 eV, or 6% of r²SCAN+rVV10's value."}, {"quantity": "energy of the highest saddle, from the reactants apart", "eV": {"r²SCAN+rVV10": 1.82, "CCSD(T) on a cluster": 1.88, "HSE06-D3(BJ)": 1.81, "optB88-vdW": 1.65, "rev-vdW-DF2": 1.78, "ωB97M-V": 1.82}, "agreement": "The slab's 5 methods with dispersion agree on the sign, and span 0.17 eV, or 9% of r²SCAN+rVV10's value."}, {"quantity": "reaction energy with all the products on the surface, from the reactants apart", "eV": {"r²SCAN+rVV10": 0.32, "CCSD(T) on a cluster": 0.17, "HSE06-D3(BJ)": 0.24, "optB88-vdW": 0.24, "rev-vdW-DF2": 0.41, "ωB97M-V": 0.19}, "agreement": "The slab's 5 methods with dispersion agree on the sign, and span 0.22 eV, or 69% of r²SCAN+rVV10's value."}, {"quantity": "reaction energy with the by-product in the gas, from the reactants apart", "eV": {"r²SCAN+rVV10": 0.86, "CCSD(T) on a cluster": 0.64, "HSE06-D3(BJ)": 0.7, "optB88-vdW": 0.75, "rev-vdW-DF2": 0.87, "ωB97M-V": 0.66}, "agreement": "The slab's 5 methods with dispersion agree on the sign, and span 0.21 eV, or 24% of r²SCAN+rVV10's value."}, {"quantity": "the same, with the product in its settled form", "eV": {"r²SCAN+rVV10": 0.45, "HSE06-D3(BJ)": 0.28, "optB88-vdW": 0.33, "rev-vdW-DF2": 0.44, "ωB97M-V": 0.3}, "agreement": "The slab's 5 methods with dispersion agree on the sign, and span 0.17 eV, or 38% of r²SCAN+rVV10's value."}, {"quantity": "desorption energy of the by-product, which includes the surface's relaxation afterwards, with no barrier searched for", "eV": {"r²SCAN+rVV10": 0.53, "CCSD(T) on a cluster": 0.47, "HSE06-D3(BJ)": 0.46, "optB88-vdW": 0.51, "rev-vdW-DF2": 0.45, "ωB97M-V": 0.47}, "agreement": "The slab's 5 methods with dispersion agree on the sign, and span 0.08 eV, or 15% of r²SCAN+rVV10's value."}], "states": [{"state": "the path's start", "is": "a minimum", "energy_eV": -0.78, "lengths_Å": {"H158–O147": 2.48, "Si93–N151": 3.81, "N151–H158": 1.01, "Si93–O147": 1.64}, "bonded_neighbours_Å": {"Si93": "O147 1.64, N103 1.69, N96 1.72, N78 1.74", "O147": "H150 0.97, Si93 1.64", "N151": "H158 1.01, H159 1.01, C152 1.37", "H158": "N151 1.01"}, "bader_charges_e": {"Si93": 3.25, "O147": -1.47, "N151": -1.21, "H158": 0.41, "sum over the atoms from the gas": 0.04}, "gap_eV": {"r²SCAN+rVV10": 3.7, "HSE06-D3(BJ)": 3.89}, "dipole_e_Å": -1.08}, {"state": "the saddle", "is": "a saddle", "energy_eV": 1.82, "lengths_Å": {"H158–O147": 1.53, "Si93–N151": 2.0, "N151–H158": 1.06, "Si93–O147": 2.49}, "angles_deg": {"N151–H158–O147": 131, "Si93–O147–H158": 67, "H158–N151–Si93": 97, "O147–Si93–N151": 62}, "imaginary_wavenumber_per_cm": 246, "bonded_neighbours_Å": {"Si93": "N103 1.69, N96 1.72, N78 1.76, N151 2.00", "O147": "H150 0.96", "N151": "H159 1.02, H158 1.06, C152 1.43, Si93 2.00", "H158": "N151 1.06"}, "bader_charges_e": {"Si93": 3.14, "O147": -1.27, "N151": -1.37, "H158": 0.54}, "gap_eV": {"r²SCAN+rVV10": 3.79, "HSE06-D3(BJ)": 4.74}, "dipole_e_Å": -0.45}, {"state": "the path's end", "is": "a minimum", "energy_eV": 0.32, "lengths_Å": {"H158–O147": 0.99, "Si93–N151": 1.78, "N151–H158": 1.79, "Si93–O147": 3.91}, "bonded_neighbours_Å": {"Si93": "N103 1.68, N96 1.73, N78 1.75, N151 1.78", "O147": "H150 0.96, H158 0.99", "N151": "H159 1.02, C152 1.44, Si93 1.78", "H158": "O147 0.99"}, "bader_charges_e": {"Si93": 3.21, "O147": -1.22, "N151": -1.52, "H158": 0.61}, "gap_eV": {"r²SCAN+rVV10": 4.18, "HSE06-D3(BJ)": 5.06}, "dipole_e_Å": -0.51}, {"state": "the surface after the step", "is": "a minimum", "lengths_Å": {"Si93–N151": 1.76}, "bonded_neighbours_Å": {"Si93": "N103 1.69, N96 1.73, N78 1.75, N151 1.76", "N151": "H159 1.02, C152 1.44, Si93 1.76"}, "bader_charges_e": {"Si93": 3.21, "N151": -1.53}, "gap_eV": {"r²SCAN+rVV10": 4.37, "HSE06-D3(BJ)": 5.06}, "band_edges_from_the_vacuum_eV": {"r²SCAN+rVV10": {"highest_filled": -5.96, "lowest_empty": -1.59}, "HSE06-D3(BJ)": {"highest_filled": -6.59, "lowest_empty": -1.53}}, "dipole_e_Å": -0.67}, {"state": "the leaving gas", "is": "a molecule of H₂O", "lengths_Å": {"H158–O147": 0.96}, "bonded_neighbours_Å": {"O147": "H150 0.96, H158 0.96", "H158": "O147 0.96"}, "bader_charges_e": {"O147": -1.13, "H158": 0.57}, "homo_lumo_gap_eV": {"r²SCAN+rVV10": 7.22, "HSE06-D3(BJ)": 7.97}}, {"state": "the settled product", "bonded_neighbours_Å": {"Si93": "N151 1.71, N103 1.72, N96 1.72, N78 1.75", "N151": "H159 1.01, C152 1.41, Si93 1.71"}, "bader_charges_e": {"Si93": 3.22, "N151": -1.63}, "gap_eV": {"r²SCAN+rVV10": 4.23, "HSE06-D3(BJ)": 4.45}, "dipole_e_Å": -0.98}], "vibrations_at_its_top": {"method": "r²SCAN+rVV10, harmonic, with imaginary wavenumbers written as negative", "moving_atoms": "C6H10NOSi", "zero_point_energy_less_the_reactants_eV": -0.01, "wavenumbers_per_cm": [3776, 3464, 3292, 3204, 3188, 3177, 3168, 3159, 2777, 2624, 1635, 1634, 1580, 1522, 1500, 1387, 1364, 1348, 1282, 1238, 1205, 1190, 1179, 1128, 1099, 1045, 1021, 1014, 1007, 994, 932, 863, 836, 835, 788, 720, 656, 644, 634, 593, 570, 544, 537, 481, 437, 419, 400, 352, 303, 250, 194, 157, 125, 95, 76, 46, -247]}, "positions_Å": {"the saddle": "N78 6.81 8.97 11.62; Si93 7.75 8.97 13.11; N96 8.74 7.56 13.14; N103 8.70 10.36 12.92; O147 5.78 8.18 14.42; H150 4.86 7.88 14.39; N151 7.84 9.11 15.11; C152 7.83 10.32 15.88; C153 6.65 11.04 16.01; C154 6.65 12.21 16.75; C155 7.81 12.66 17.36; C156 8.98 11.92 17.25; C157 9.00 10.74 16.50; H158 6.97 8.53 15.31; H159 8.69 8.58 15.30; H160 5.74 10.69 15.54; H161 5.73 12.78 16.84; H162 7.81 13.58 17.94; H163 9.89 12.25 17.73; H164 9.91 10.16 16.39", "the surface after the step": "N78 6.80 8.97 11.57; Si93 7.75 8.96 13.04; N96 8.79 7.57 13.10; N103 8.71 10.34 12.93; N151 6.94 8.86 14.60; C152 7.17 9.91 15.56; C153 6.18 10.83 15.87; C154 6.43 11.88 16.75; C155 7.68 12.00 17.35; C156 8.66 11.05 17.08; C157 8.41 10.02 16.19; H159 7.30 8.01 15.02; H160 5.19 10.72 15.44; H161 5.64 12.58 16.97; H162 7.88 12.82 18.03; H163 9.64 11.12 17.56; H164 9.20 9.30 15.96"}}, {"sort": "scission of its N–H bond", "equation": "aniline → NHPh* + H*, by N–H scission, opening one of the face's Si–N bonds", "reacting_bonds": {"where_the_path's_search_began": "with the molecule's H brought to an N atom bonded to three Si, and its N to a Si atom bonded to three N and one O, across the bond between those", "bonds_to_form": ["H158–N96", "N151–Si93"], "bonds_to_break": ["N151–H158", "N96–Si93"]}, "outcome": "One saddle was found on the path.", "values": [{"quantity": "barrier, from the bound molecule to the highest saddle", "eV": {"r²SCAN+rVV10": 2.8, "HSE06-D3(BJ)": 2.79, "optB88-vdW": 2.8, "rev-vdW-DF2": 2.73, "ωB97M-V": 2.84}, "agreement": "The slab's 5 methods with dispersion span 0.11 eV, or 4% of r²SCAN+rVV10's value."}, {"quantity": "energy of the highest saddle, from the reactants apart", "eV": {"r²SCAN+rVV10": 2.03, "HSE06-D3(BJ)": 1.96, "optB88-vdW": 1.94, "rev-vdW-DF2": 2.04, "ωB97M-V": 2.05}, "agreement": "The slab's 5 methods with dispersion agree on the sign, and span 0.11 eV, or 5% of r²SCAN+rVV10's value."}, {"quantity": "reaction energy with all the products on the surface, from the reactants apart", "eV": {"r²SCAN+rVV10": 1.03, "HSE06-D3(BJ)": 0.97, "optB88-vdW": 1.03, "rev-vdW-DF2": 1.19, "ωB97M-V": 0.97}, "agreement": "The slab's 5 methods with dispersion agree on the sign, and span 0.22 eV, or 21% of r²SCAN+rVV10's value."}], "states": [{"state": "the saddle", "is": "a saddle", "energy_eV": 2.03, "lengths_Å": {"H158–N96": 1.51, "N151–Si93": 1.85, "N151–H158": 1.13, "N96–Si93": 2.48}, "angles_deg": {"N151–H158–N96": 134, "Si93–N96–H158": 60, "H158–N151–Si93": 89, "N96–Si93–N151": 67}, "imaginary_wavenumber_per_cm": 602, "bonded_neighbours_Å": {"Si93": "O147 1.67, N103 1.69, N78 1.74, N151 1.85", "N96": "Si90 1.67, Si87 1.67", "N151": "H159 1.04, H158 1.13, C152 1.43, Si93 1.85", "H158": "N151 1.13"}, "bader_charges_e": {"Si93": 3.21, "N96": -2.25, "N151": -1.5, "H158": 0.51, "sum over the atoms from the gas": -0.08}, "gap_eV": {"r²SCAN+rVV10": 4.19, "HSE06-D3(BJ)": 5.04}, "dipole_e_Å": -0.43}, {"state": "the path's end", "is": "a minimum", "energy_eV": 1.03, "lengths_Å": {"H158–N96": 1.02, "N151–Si93": 1.73, "N151–H158": 1.92, "N96–Si93": 2.92}, "bonded_neighbours_Å": {"Si93": "O147 1.65, N103 1.70, N151 1.73, N78 1.75", "N96": "H158 1.02, Si90 1.69, Si87 1.70", "N151": "H159 1.02, C152 1.40, Si93 1.73", "H158": "N96 1.02"}, "bader_charges_e": {"Si93": 3.24, "N96": -2.04, "N151": -1.62, "H158": 0.43, "sum over the atoms from the gas": -0.36}, "gap_eV": {"r²SCAN+rVV10": 4.33, "HSE06-D3(BJ)": 4.55}, "dipole_e_Å": -0.73}]}], "rates": {"about": "Rates are by transition-state theory, from each named method's energies on r²SCAN+rVV10's structures, with a value for each temperature. The spread is the range of the methods' logarithms. rev-vdW-DF2 and optB88-vdW are close kin, so their agreement shows little. Gases are ideal, with their translation, rigid rotation, symmetry number and spin. Calculated vibrations are r²SCAN+rVV10's harmonic ones, of the whole molecule and of the surface's light atoms that it engages. A small imaginary one counts as real, and any under 50 cm⁻¹ is raised to that. Estimated vibrations come from a rule of ours, which turns a gas's rigid motions into soft vibrations and is fitted to calculated ones, so their prefactors are only typical ones. On 919 calculated states, most of them outside that fit, it misses the free energy's thermal part by 12% on average (about 13-fold in a rate at 280 °C), and by far more with bulky ligands, so it's shifted to match a like calculated state where there is one. Every site is taken to cover 0.2 nm², to match the calculated one, to ignore its neighbours and to trap each molecule that strikes it while it's empty. Desorption follows from that by detailed balance. “At once” marks a constant over kT/h, about 10¹³ s⁻¹, where this theory fails and no spread is given. A reaction's rate is how fast an unreacted site is converted for good, if that were its only reaction. A product can fall back until its by-product leaves, or until a further step uses it up, which is assumed to take a second. Only the time that a site spends unreacted is counted, so a rate can exceed that step's. The rate includes the wait for a molecule, so it can't exceed the collisions, and methods that all reach that limit may still differ on the barrier. Tunnelling, other conformers and a weakly bound molecule's free gliding are left out, so the spread isn't the whole error. These are single steps on an ideal face, and not rates of growth.", "celsius": [150, 250, 350, 450], "gas_pressure_Pa": 10, "log10_collisions_with_a_site_per_second": [4.4, 4.4, 4.3, 4.3], "the_whole_molecule": {"vibrations": "calculated", "entropy_of_adsorption_J_per_mol_K_at_250_C_and_1_bar": -171, "desorption": {"log10_prefactor_per_second_at_250_C": 17.1, "arrhenius_activation_energy_eV_at_250_C": {"r²SCAN+rVV10": 0.66, "rev-vdW-DF2": 0.58, "optB88-vdW": 0.74, "HSE06-D3(BJ)": 0.72, "ωB97M-V": 0.68}, "log10_rate_constant_per_second": {"r²SCAN+rVV10": [9.1, 10.7, 11.7, 12.4], "rev-vdW-DF2": [10.1, 11.5, 12.4, 13.0], "optB88-vdW": [8.2, 9.9, 11.1, 11.9], "HSE06-D3(BJ)": [8.5, 10.2, 11.3, 12.0], "ωB97M-V": [8.9, 10.5, 11.5, 12.3], "spread": [1.9, 1.6, 1.3, 1.1]}}, "log10_share_of_sites_taken_if_it_did_not_react": {"r²SCAN+rVV10": [-4.7, -6.3, -7.4, -8.1], "rev-vdW-DF2": [-5.7, -7.1, -8.0, -8.7], "optB88-vdW": [-3.8, -5.5, -6.7, -7.5], "HSE06-D3(BJ)": [-4.1, -5.8, -6.9, -7.7], "ωB97M-V": [-4.5, -6.1, -7.2, -8.0], "spread": [1.9, 1.6, 1.3, 1.2]}}, "reactions": [{"equation": "OH* + aniline → NHPh* + H₂O", "vibrations": "calculated", "over_its_transition_state_from_the_bound_molecule": {"log10_prefactor_per_second_at_250_C": 11.7, "arrhenius_activation_energy_eV_at_250_C": {"r²SCAN+rVV10": 2.55, "rev-vdW-DF2": 2.42, "optB88-vdW": 2.46, "HSE06-D3(BJ)": 2.58, "ωB97M-V": 2.57}, "log10_rate_constant_per_second": {"r²SCAN+rVV10": [-18.7, -12.9, -8.9, -6.1], "rev-vdW-DF2": [-17.2, -11.6, -7.9, -5.2], "optB88-vdW": [-17.6, -12.0, -8.2, -5.5], "HSE06-D3(BJ)": [-19.1, -13.2, -9.2, -6.4], "ωB97M-V": [-18.9, -13.0, -9.1, -6.2], "spread": [1.9, 1.6, 1.3, 1.2]}}, "log10_reverse_rate_constant_per_second": {"r²SCAN+rVV10": [-6.2, -2.9, -0.6, 1.0], "rev-vdW-DF2": [-4.6, -1.6, 0.5, 1.9], "optB88-vdW": [-5.2, -2.1, 0.1, 1.6], "HSE06-D3(BJ)": [-7.0, -3.5, -1.2, 0.5], "ωB97M-V": [-7.8, -4.2, -1.7, 0.1], "spread": [3.2, 2.6, 2.2, 1.8]}, "desorption_of_its_by_product": {"log10_prefactor_per_second_at_250_C": 15.2, "arrhenius_activation_energy_eV_at_250_C": {"r²SCAN+rVV10": 0.43, "rev-vdW-DF2": 0.35, "optB88-vdW": 0.41, "HSE06-D3(BJ)": 0.36, "ωB97M-V": 0.37}, "log10_rate_constant_per_second": {"r²SCAN+rVV10": [10.0, 11.0, 11.7, 12.1], "rev-vdW-DF2": [11.0, 11.8, 12.3, 12.7], "optB88-vdW": [10.3, 11.3, 11.9, 12.3], "HSE06-D3(BJ)": [10.9, 11.7, 12.3, 12.6], "ωB97M-V": [10.8, 11.6, 12.2, 12.6], "spread": [1.0, 0.8, 0.6, 0.6]}}, "log10_chance_that_a_colliding_molecule_reacts_before_it_leaves": {"r²SCAN+rVV10": [-27.8, -23.6, -20.6, -18.5], "rev-vdW-DF2": [-27.3, -23.1, -20.3, -18.2], "optB88-vdW": [-25.8, -21.9, -19.3, -17.3], "HSE06-D3(BJ)": [-27.7, -23.4, -20.5, -18.4], "ωB97M-V": [-27.8, -23.5, -20.6, -18.5], "spread": [2.0, 1.7, 1.3, 1.2]}, "log10_rate_per_site_per_second_if_it_were_the_only_reaction": {"r²SCAN+rVV10": [-23.4, -19.2, -16.3, -14.2], "rev-vdW-DF2": [-22.9, -18.7, -15.9, -13.9], "optB88-vdW": [-21.4, -17.6, -14.9, -13.0], "HSE06-D3(BJ)": [-23.2, -19.0, -16.2, -14.1], "ωB97M-V": [-23.4, -19.2, -16.3, -14.2], "spread": [2.0, 1.6, 1.4, 1.2]}}, {"equation": "aniline → NHPh* + H*, by N–H scission, opening one of the face's Si–N bonds", "note": "By r²SCAN+rVV10 at 150 °C its product mostly falls back, so its rate rests on the assumed further step, and would be higher if that is quicker.", "vibrations": "calculated and estimated", "over_its_transition_state_from_the_bound_molecule": {"log10_prefactor_per_second_at_250_C": 11.7, "log10_rate_constant_per_second": {"r²SCAN+rVV10": [-21.1, -14.8, -10.6, -7.5], "rev-vdW-DF2": [-20.2, -14.1, -10.0, -7.0], "optB88-vdW": [-21.0, -14.8, -10.5, -7.5], "HSE06-D3(BJ)": [-20.9, -14.7, -10.5, -7.4], "ωB97M-V": [-21.5, -15.2, -10.9, -7.8], "spread": [1.3, 1.1, 0.9, 0.8]}}, "log10_rate_per_site_per_second_if_it_were_the_only_reaction": {"r²SCAN+rVV10": [-26.6, -24.2, -22.6, -21.5], "rev-vdW-DF2": [-28.4, -25.7, -23.9, -22.5], "optB88-vdW": [-26.6, -24.2, -22.6, -21.5], "HSE06-D3(BJ)": [-25.9, -23.6, -22.1, -21.1], "ωB97M-V": [-26.2, -23.6, -22.1, -21.0], "spread": [2.5, 2.1, 1.8, 1.5]}}]}, "notes_on_the_results": {"doubts": ["The crystal's own narrow channels run straight through the slab, to its held back. Its lowest empty level lies at its back."]}, "run_times": ["placing of the adsorbate's starts, by geometry alone: 5 s on 4 vCPUs (AMD EPYC).", "relaxations with a learned potential, and not DFT, 2 runs (164 atoms): 2 to 48 s each on one shared H100.", "anneals by molecular dynamics, and relaxations with a learned potential, and not DFT, 3 runs (161 to 164 atoms): 37 to 70 s each on one shared H100.", "search for poses with the learned potential PET-MAD-S 1.6.0 and D3 (164 atoms): 2,564 s on 16 vCPUs (AMD EPYC).", "r²SCAN+rVV10 relaxation, with the learned potential PET-MAD choosing the steps, 12 runs (150 to 164 atoms): 39 to 201 s each on 16 vCPUs (AMD EPYC).", "r²SCAN+rVV10 single point, with a search for lower electronic states, 13 runs (150 to 164 atoms): 46 to 135 s each on 16 vCPUs (AMD EPYC).", "r²SCAN+rVV10 relaxation of a molecule in the DFT code, with the learned potential PET-MAD choosing the steps, 2 runs (3 to 14 atoms): 20 to 25 s each on 8 vCPUs (AMD EPYC).", "r²SCAN+rVV10 single point of a molecule in the DFT code, with a search for lower electronic states, 2 runs (3 to 14 atoms): 17 to 39 s each on 8 vCPUs (AMD EPYC).", "search for the step's paths with the learned potential PET-MAD and D3(BJ), 2 runs (164 atoms): 6,092 to 11,753 s each on 16 vCPUs (AMD EPYC).", "first guesses at the step's saddles with the learned potential PET-MAD and D3(BJ), 2 runs (164 atoms): 445 to 834 s each on 16 vCPUs (AMD EPYC, Intel Xeon).", "searches for saddles and their ends with a learned potential, and not DFT, 6 runs (164 atoms): 44 to 428 s each on one shared H100.", "turning groups about their bonds, with no energies, 2 runs: 2 s each on 4 vCPUs (AMD EPYC).", "checks of the proposed structures with the learned potential PET-MAD and D3(BJ), 2 runs (164 atoms): 217 to 302 s each on 8 vCPUs (AMD EPYC).", "r²SCAN+rVV10 search for saddles and their ends in the DFT code, with the learned potential PET-MAD choosing the steps, 2 runs (164 atoms): 781 to 1,264 s each on 16 vCPUs (AMD EPYC).", "rev-vdW-DF2 single point, with a search for lower electronic states, 3 runs (150 to 164 atoms): 41 to 61 s each on 16 vCPUs (AMD EPYC).", "optB88-vdW single point, with a search for lower electronic states, 3 runs (150 to 164 atoms): 40 to 52 s each on 16 vCPUs (AMD EPYC).", "HSE06-D3(BJ) single point, with a search for lower electronic states, 3 runs (150 to 164 atoms): 17 to 19 s each on one H200.", "ωB97M-V single point, with a search for lower electronic states, 3 runs (150 to 164 atoms): 26 to 40 s each on one H200.", "rev-vdW-DF2 single point of a molecule in the DFT code, with a search for lower electronic states, 2 runs (3 to 14 atoms): 10 to 20 s each on 8 vCPUs (AMD EPYC).", "optB88-vdW single point of a molecule in the DFT code, with a search for lower electronic states, 2 runs (3 to 14 atoms): 10 to 19 s each on 8 vCPUs (AMD EPYC).", "HSE06-D3(BJ) single point of a molecule in the DFT code, with a search for lower electronic states, 2 runs (3 to 14 atoms): 10 to 25 s each on 8 vCPUs (AMD EPYC).", "ωB97M-V single point of a molecule in the DFT code, with a search for lower electronic states, 2 runs (3 to 14 atoms): 30 to 59 s each on 8 vCPUs (AMD EPYC).", "rev-vdW-DF2 single points on 4 structures in the DFT code, with a search for lower electronic states (164 atoms): 236 s on 16 vCPUs (AMD EPYC).", "optB88-vdW single points on 4 structures in the DFT code, with a search for lower electronic states (164 atoms): 180 s on 16 vCPUs (AMD EPYC).", "HSE06-D3(BJ) single points on 4 structures in the DFT code, with a search for lower electronic states (164 atoms): 71 s on one H200.", "ωB97M-V single points on 4 structures in the DFT code, with a search for lower electronic states (164 atoms): 113 s on one H200.", "rev-vdW-DF2 single points on 3 structures in the DFT code, with a search for lower electronic states (164 atoms): 137 s on 16 vCPUs (AMD EPYC).", "optB88-vdW single points on 3 structures in the DFT code, with a search for lower electronic states (164 atoms): 143 s on 16 vCPUs (AMD EPYC).", "HSE06-D3(BJ) single points on 3 structures in the DFT code, with a search for lower electronic states (164 atoms): 58 s on one H200.", "ωB97M-V single points on 3 structures in the DFT code, with a search for lower electronic states (164 atoms): 112 s on one H200.", "r²SCAN+rVV10 force constants by finite differences in the DFT code, 10 runs (150 to 164 atoms): 130 to 904 s each on 16 vCPUs (AMD EPYC).", "r²SCAN+rVV10 force constants by finite differences in the DFT code, 2 runs (3 to 14 atoms): 52 to 373 s each on 8 vCPUs (AMD EPYC).", "single points of a molecule or a capped cluster in HSE06-D3(BJ), ωB97M-V, r²SCAN+rVV10, in a triple-zeta basis, in the DFT code, 7 runs (3 to 26 atoms): 3 to 18 s each on 8 vCPUs (AMD EPYC).", "CCSD(T) of a molecule or a capped cluster in a triple-zeta basis, with MP2 in a quadruple-zeta one, in the DFT code, 2 runs (3 to 12 atoms): 5 to 34 s each on 8 vCPUs (AMD EPYC).", "CCSD(T) of a molecule or a capped cluster in a triple-zeta basis, with MP2 in a quadruple-zeta one, in the DFT code (14 atoms): 34 s on 16 vCPUs (AMD EPYC).", "CCSD(T) of a molecule or a capped cluster in a triple-zeta basis, with MP2 in a quadruple-zeta one, in the DFT code, 4 runs (23 to 26 atoms): 66 to 164 s each on 32 vCPUs (AMD EPYC)."]}